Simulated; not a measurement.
{"formula": "Ti4MoPd3", "space_group": "P4/mmm", "property": "magnetic moments under pressure", "method": {"name": "r²SCAN, from cells of slightly less and more volume with the shape and atoms relaxed, at 0 K", "program": "dft", "known_error": "In our tests of r²SCAN on three strongly magnetic metals, the net moment's fall with pressure was within 12% of the measured one in two of them, but three times too small in YFe₂, and in 29 crystals whose d ln m/d ln V was 1 or more, another meta-GGA found no magnetic order in half, and typically differed by a factor of two in the rest."}, "notes": ["The remaining notes are on the crystal's structure and ground state.", "r²SCAN can give a metal moments that are too large, or that the real one lacks, and can choose the wrong order."], "caution": "The crystal's structure or ground state is in some doubt; see the notes after the results.", "structure": {"cell": {"a": 3.103, "c": 13.079}, "sites": [["Ti", "2g", 0, 0, 0.1157], ["Ti", "2g", 0, 0, 0.372], ["Mo", "1c", 0.5, 0.5, 0], ["Pd", "1d", 0.5, 0.5, 0.5], ["Pd", "2h", 0.5, 0.5, 0.2426]], "relaxed_in": "r²SCAN", "starting_structure": "a calculated one from the Alexandria database"}, "values": {"log_moment_slope_with_log_volume": 2.67, "hydrostatic_bulk_modulus_GPa": 162}, "ground_state": {"method": "r²SCAN", "program": "dft", "energy_above_hull_meV_per_atom": 55, "magnetic_order": "antiferromagnetic"}, "notes_on_the_results": {"notes": ["With 2% less and more volume (steps of 0.02 in ln V), and the shape and atoms relaxed, in the same magnetic order, the pressure changes by +3.38 and −3.09 GPa, which is a bulk modulus of 162 GPa. Each 1% of volume changes a by 0.29% and c by 0.43%.", "The integral of the spin density's size, which is 0.22 μB per atom, changes by −5.26% when squeezed and by +5.43% when stretched, so d ln m/d ln V is 2.67.", "The remaining notes are on the crystal's structure and ground state.", "Started from a learned potential's guess instead, DFT relaxes the crystal into another form, with space group P4/mmm and 15.67 Å³ per atom, which is 8 meV per atom lower, and which the energy above the hull doesn't count."]}, "run_times": {"this_property": ["r²SCAN relaxation in a fixed cell, 5 runs (8 atoms, 676 k-points, spin-polarised): from 17 s (3 steps) to 27 s (4 steps) on 16 vCPUs (AMD EPYC), summing to 1.8 min."]}}